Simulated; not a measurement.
{"formula": "NiZnSn", "space_group": "F-43m", "property": "optical response and colour of a metal", "method": {"name": "r²SCAN", "program": "dft", "known_error": "In our tests on 21 metals, its reflectance near 633 nm missed the measured one by 4 percentage points in the median, but by 19 to 28 in copper, TiN and AuAl₂, and in an earlier test by 38 in VN."}, "notes": ["The spectrum is that of independent particles, without local fields or spin–orbit coupling. The free electrons' damping isn't calculated, but taken as 0.1 eV. The transitions between bands are smeared by 0.1 eV, and their lifetimes, which would smooth peaks and dips, are left out.", "A reflectance is a flat surface's at normal incidence, and the colour is that of its mirror reflection in daylight. They and ε are means over polarisations. The film is free-standing and has that mean ε, and the sunlight is AM1.5G. The sphere is far smaller than the wavelength, and a value for a range is a mean over photon energy. The dip is the lowest clear local minimum from 390 to 750 nm, and its place is only rough.", "The lowest plasmon is taken as the first energy at which ε₁ rises through zero with an ε₂ under 2, or under 5 if that zero is sharp. The strongest peak of energy loss can lie far higher. Over 8 eV ε₁ often grazes zero, so the plasmon can be many eV wide, and another zero could have counted. Its energy hasn't been tested against measurement."], "values": {"unscreened_plasma_energy_of_free_electrons_eV": 8.03, "lowest_plasmon_eV": 14.69, "interband_onset_eV": null, "reflectance_percent": {"450 nm": 52, "550 nm": 44, "633 nm": 53, "650 nm": 55}, "permittivity_at_633_nm": {"ε1": -4.3, "ε2": 9.7}, "dip_in_reflectance": {"wavelength_nm": 520, "reflectance_percent": 43}, "interband_ε2": {"0.5 eV": 21, "0.75 eV": 27, "1 eV": 9.6, "1.25 eV": 4.9, "1.5 eV": 3.9, "2 eV": 9.0, "3 eV": 21, "5 eV": 6.3}, "plasmonic_quality_−ε1/ε2_at_633_nm": 0.44, "colour_CIELAB": {"L*": 74, "a*": 9, "b*": -6, "C*": 11}, "sunlight_absorbed_by_an_opaque_piece_percent": 29, "daylight_through_a_10_nm_film_percent": 37, "absorption_of_a_small_sphere_in_water_um2_per_um3": {"400 to 700 nm": 18, "700 to 1350 nm": 4.3}, "mean_interband_ε2_from_800_to_2500_nm": 13}, "structure": {"cell": {"a": 5.88}, "sites": [["Ni", "4a", 0, 0, 0], ["Zn", "4c", 0.25, 0.25, 0.25], ["Sn", "4d", 0.75, 0.75, 0.75]], "relaxed_in": "r²SCAN", "starting_structure": "a calculated one from the Open Quantum Materials Database"}, "ground_state": {"method": "r²SCAN", "program": "dft", "energy_above_hull_meV_per_atom": 36, "magnetic_order": "none"}, "notes_on_the_results": {"notes": ["The mean ε₁ first rises through zero at 2.25 eV, but with an ε₂ of 11 that is too damped to count as a plasmon. The lowest zero that is sharp, or has little loss, is the plasmon at 14.69 eV.", "Up to 8 eV, the mean ε₂ of the transitions between bands has a local peak of 22 at 2.9 eV. It is already over 1 at 0.3 eV, the lowest energy that is looked at, so no onset is given. A clear window, in which it stays under 1 just above the plasmon, is looked for only where the plasmon lies under 5 eV.", "Between 0.5 and 5 eV, a small sphere of it in water absorbs with its most prominent peak at 2.04 eV, where its cross-section for each volume is 22 μm² per μm³ and ε is −3.0 + 10i. By 5 eV that cross-section has risen further, to 81. The sphere's plasmon needs ε₁ near −3.5 and a small ε₂."]}, "run_times": {"this_property": ["r²SCAN single point with independent-particle optics (3 atoms, 11×11×11 k-mesh, 44 bands, k·p interpolation between the k-points): 32 s on 4 vCPUs (AMD EPYC)."]}}